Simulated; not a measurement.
{"formula": "SrSiO3", "space_group": "C2/c", "property": "point defect", "of": {"defect": "Tm on Sr's site", "site": ["Sr", "8f", 0.0869, 0.2404, 0.4991]}, "method": {"name": "HSE06 supercell at one k-point, with the atoms held where r²SCAN left them after a search in PBEsol, and corrected for its size, with the 4f electrons of Tm held in the core, as many as Tm³⁺ has", "program": "VASP 6.6.1, with our DFT code for the band gap and the permittivities, and pydefect 0.10.1 for the correction", "known_error": "This sort of defect wasn't checked systematically, but donors' levels deeper than 0.1 eV were 0.3 eV from measured ones on average, and anion vacancies' 0.5 eV; any level at which the 4f shell of Tm gains or loses an electron is missing, and so is any charge that needs one."}, "notes": ["The remaining notes are on the crystal's structure and ground state.", "The gap in r²SCAN is typically 20 to 30% too narrow, by our tests."], "caution": "Some of these results are doubtful; see the notes after them.", "values": {"host_band_gap_eV": 6.42, "stable_charges": null, "transition_levels": [{"charges": "+1/-1", "above_valence_band_eV": null, "below_conduction_band_eV": null}]}, "structure": {"cell": {"a": 12.346, "b": 7.152, "c": 10.892, "beta": 111.61}, "sites": [["Sr", "4c", 0.25, 0.25, 0], ["Sr", "8f", 0.0869, 0.2404, 0.4991], ["Si", "4e", 0, 0.8316, 0.25], ["Si", "8f", 0.1239, 0.4579, 0.2463], ["O", "4e", 0, 0.3686, 0.25], ["O", "8f", 0.0472, 0.0654, 0.8892], ["O", "8f", 0.1067, 0.3105, 0.7482], ["O", "8f", 0.127, 0.4079, 0.105], ["O", "8f", 0.2224, 0.4059, 0.3846]], "relaxed_in": "r²SCAN", "starting_structure": "a measured one from the Crystallography Open Database"}, "ground_state": {"method": "r²SCAN", "program": "our DFT code", "energy_above_hull_meV_per_atom": 0, "magnetic_order": "none"}, "notes_on_the_results": {"notes": ["Charges from +1 to −1 were calculated, in a supercell of 90 atoms whose images lie 10.9 Å apart. There, at one mean-value k-point, away from Γ, VASP relaxed ten defect structures with PBEsol, and then, with r²SCAN, the best at each charge that the defect held. A relaxation stops, often at its first step in the second functional, once it is predicted to gain under 4 meV more in the first or 8 meV in the second, and that gain is counted. One that runs out of steps may have up to 50 meV left. The size correction (after Kumagai and Oba) uses a static permittivity of 6.4 to 7.6 by axis. Of two sites it is on the one that is lowest at a charge of +1, by 0.10 eV in PBEsol. Its other charges were started only there, and on another site its levels may differ.", "VASP then ran HSE06 on three of the defect's structures and on the perfect cell, with the atoms held. Those are the states that were stable in r²SCAN or might become so, and the hybrid hasn't tested any other charge. The valence-band top is the perfect cell's highest level, moved by r²SCAN's step from its k-point to the true top, and the gap of 6.4 eV is HSE06's by our DFT code.", "As the Fermi level rises through the gap, the defect's charge seems to go from +1 to −1. (+1/−1) isn't settled: at a charge of 0, the study in r²SCAN, with self-interaction taken out, traps its electron, and the hybrid binds it less than that study does, and by under 0.6 eV if at all, on a structure from that study. Whatever that state's energy, the charges +1 and −1 cross 6.10 eV above the valence-band top and 0.32 eV below the conduction-band bottom, so the donor level is at least that deep. The charge of −1 may not be stable at all, since the state at a charge of 0 may lie lower.", "Counting from the valence-band top, the study from r²SCAN's energies, in the same gap, has (+1/0) at 5.42 eV. That study's energy at a charge of 0 isn't plain r²SCAN's, whose self-interaction tends to spread a carrier. The trapped electron's energy is taken from its orbital, as calculated in the same structure without that carrier. Not all of that study's levels are settled.", "At a charge of +1, it has 8 O at 2.22 to 2.68 Å, where Sr had 8 O at 2.45 to 2.74 Å. At a charge of −1, it has 7 O at 2.11 to 2.57 Å, where Sr had 8 O at 2.45 to 2.74 Å (of which 1 O is now 3.28 Å away), and one O atom has moved 0.8 Å towards the defect's site.", "With self-interaction taken out, the study in r²SCAN traps an electron 1.00 eV from the conduction-band bottom, at a charge of 0. Methods can differ by half an eV or more on such a carrier, even on one structure.", "The 4f electrons of Tm are held in the core, so any band edge, level or trapping that they would bring is left out. At a charge of −1 the extra electrons spread widely from each of the search's usual starting structures that settled in PBEsol, whose conduction band lies too low. So four distorted starting structures were relaxed again at a k-point where that band lies 0.67 eV higher. The lowest structure that kept those electrons localised was relaxed in r²SCAN at the usual k-point, and kept them there too.", "These further numbers aren't settled. A state at a charge of 0 isn't counted, since a carrier is bound less than in r²SCAN with its self-interaction taken out. If it is counted, then by HSE06's own states, at +1, 0 and −1, the metastable (+1/0) lies 0.06 eV below the conduction-band bottom.", "This Tm has its usual valence at a charge of +1, so at −1 the last electrons may be trapped on the host's atoms beside it. Places off the site weren't searched at a charge of +1, and so small an ion may lie lower at one. Only the nearest neighbours are listed, so longer bonds may be left out.", "No starting structure put a second electron into the first one's distortion, so a state with two may lie lower than any here, which would deepen its level or add one.", "HSE06 often makes so wide a gap too narrow, by a few tenths of an eV or, in the widest, by over 2 eV, so levels may lie further from one edge or both than is given, and one just inside the true gap may be missed."]}, "run_times": {"this_property": ["Our DFT code, r²SCAN single point (30 atoms, 24 k-points): 13 s on 4 vCPUs (AMD EPYC).", "Our DFT code, HSE06 single point with band energies (30 atoms, 15 k-points, bands at 1 k-point): 87 s on 16 vCPUs (AMD EPYC).", "Our DFT code, r²SCAN single point with band energies (30 atoms, 48 k-points, bands at 4 k-points): 8 s on 16 vCPUs (AMD EPYC).", "Our DFT code, r²SCAN DFPT Γ-point phonons, permittivity and Born charges with their ground state (30 atoms, 24 k-points, further k-points of its own for the field's response): 66 s on 16 vCPUs (AMD EPYC).", "pydefect, finite-size charge corrections, 20 runs: 2 to 3 s each on 4 vCPUs, summing to 42 s.", "Its runs, timed or not, include those on the perfect crystal, and the semilocal search for the defect's structures."]}}